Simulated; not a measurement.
{"material": "amorphous SiO₂/largely crystalline HfO₂ with an oxide layer of C, at 10.9×10¹⁴ cations/cm²", "family": "thinner and thicker dipole layers between amorphous silica and largely crystalline hafnia", "design": {"dopant": "C", "codopant": null, "share": 50, "cations": 12}, "added_cations_1e14_per_cm2": {"C": 10.88}, "method": "Learned potentials made this structure. NEP89 quenched the two films, and PET-MAD relaxed them, and then, with every mass set to 25 u, melted the middle of the stack at 5000 K, held it at 3200 K for 4.5 ps, cooled it to 1400 K in 9 ps and then to 100 K, and relaxed it. r²SCAN at 500 eV (PAW, Γ point, dipole correction) then relaxed it for up to 12 steps, towards 0.12 eV/Å. Atoms tagged 0 stayed where the potentials put them, and those tagged 2 moved as one body. The undoped stacks' and crystalline oxides' values were calculated beforehand in the DFT code, with the same PAW files. A threshold shift is the vacuum step of a blank, which is the same stack with a layer of HfO₂, less this stack's. In trials with C alone, at eight cations a cell, no chain of bonds joined the silica to the hafnia in 12 of 16 cells. The shift of such a cell is that of two separate faces with the oxide between them, and not of a bonded gate stack. About half of the carbon was free CO₂. The blank's layer has as many cations as this one. What HSE06 adds to the blank is taken from a blank with eight. No cell was tested for whether bonds still join the silica to the hafnia.", "check_against_measurements": "At this dose the method failed its check. With La, Al and Y, mean shifts from the blank were 0.37 V off, where predicting no shift gives 0.29, though the three came out in the measured order. From the stack with no layer, which wasn't the check's zero, they were 0.20 V off. The measured values were interpolated or scaled from other doses, and the other elements and quantities are unchecked at this one. No measured shift was compared for C.", "limits": "There is no silicon channel, gate metal or fixed charge, and the layer was put at the interface by hand. The potentials have no explicit long-range electrostatics. PET-MAD's energies favour large dipoles more than r²SCAN's do, so it probably exaggerates differences between layers. The slab's free faces can set its gap. The melt's height is fixed by an assumed volume for each oxide, which the added thickness mostly repeats.", "note": "This is one small glass. Its step scatters from glass to glass by 0.6 to 1.2 V, depending on the layer, so only the mean of many is a prediction. A state's shares are as the DFT code divides it among the atoms, and another division would give other shares.", "zero_of_the_shifts": "The blank only adds HfO₂ to HfO₂, which should shift nothing, yet its vacuum step lies 0.41 ± 0.05 V from that of the stack with no layer, for an unknown cause. So the zero of these shifts is unsure by about that much, and those from the blank were mostly more negative than the measured ones.", "r2SCAN": {"vacuum_step_hafnia_less_silica_eV": -0.695, "slab_gap_eV": 3.791, "highest_filled_state_shares": {"Si": 0.0, "O": 0.95, "Hf": 0.05, "C": 0.0}, "lowest_empty_state_shares": {"Si": 0.0, "O": 0.47, "Hf": 0.53, "C": 0.0}, "threshold_shift_V": 0.052, "largest_force_left_eV_per_angstrom": 0.846, "dopants": {"C": {"effective_coordination_number": 2.06, "oxygen_bond_angstrom": 1.169, "share_of_its_oxygens_on_Si": 0.0, "share_of_its_oxygens_on_Hf": 0.2}}, "Si_O_Si_bridges": 48, "oxygens_on_one_Si": 0, "O_O_bonds": 0}, "structure_from_the_learned_potentials": {"cell_angstrom": [10.5, 10.5, 33.0], "elements": "Si Si O O Si O Si O Si Si O O O O O O Si O O Si O O Si O O O O O Si O O O O Si O O Si Si O O Si O Si Si O O Si Si O O O O O O Si O O O O O O O Si O O Si O Si Si O O Si O O O O O O Hf O Hf O O O Hf O O O O O O O Hf O O Hf O O O Hf O Hf Hf Hf Hf O Hf O Hf Hf O Hf O O O O O Hf O O Hf Hf O O Hf Hf O O O O O O O O O Hf Hf O O O Hf O Hf Hf O O O O C C C C O O O O O O C O O O O O O O C C O C O C O C O C O O O C", "tags": "010100001110000111011110010011111110011000011100010101100011100111101110222111122111211111221222111121221221211221212112212121111211122211211112111111111111111111111111111111111111", "positions_angstrom": [[4.026, 0.804, 6.364], [7.977, 3.712, 12.058], [7.85, 9.579, 5.518], [7.714, 6.656, 10.171], [6.425, 9.243, 6.276], [7.815, 1.216, 8.732], [9.622, 6.257, 6.194], [5.628, 2.714, 9.012], [4.753, 7.777, 11.03], [2.695, 2.583, 10.714], [1.17, 5.479, 11.892], [0.784, 2.546, 5.674], [5.471, 4.987, 5.725], [0.204, 5.222, 5.493], [9.85, 6.064, 7.812], [5.318, 7.613, 9.51], [6.92, 2.098, 9.753], [1.774, 10.096, 9.905], [6.724, 6.075, 7.786], [6.384, 6.41, 9.289], [10.358, 4.389, 9.929], [3.566, 3.899, 10.415], [0.359, 4.134, 11.465], [9.876, 7.841, 5.847], [8.093, 5.905, 5.684], [4.439, 9.344, 11.211], [2.8, 4.302, 5.613], [1.184, 4.244, 7.686], [7.468, 6.771, 11.782], [6.368, 1.087, 10.877], [1.539, 6.288, 9.402], [2.201, 2.085, 9.275], [7.184, 2.527, 12.912], [4.72, 4.028, 9.295], [5.68, 5.122, 9.947], [3.598, 0.368, 7.898], [8.024, 10.09, 8.642], [1.868, 6.626, 10.97], [5.951, 7.324, 12.044], [4.524, 2.376, 6.208], [1.084, 0.961, 5.977], [5.212, 10.276, 5.892], [9.383, 9.387, 6.088], [8.733, 9.464, 11.71], [9.579, 3.706, 12.355], [3.673, 1.482, 11.33], [1.238, 4.073, 6.074], [2.177, 0.593, 8.687], [4.113, 4.438, 7.865], [5.201, 0.489, 13.091], [6.049, 7.687, 5.878], [3.451, 6.836, 11.235], [2.629, 0.649, 5.496], [8.26, 9.535, 10.147], [6.636, 1.023, 12.468], [6.734, 9.429, 7.878], [9.28, 9.691, 7.693], [1.032, 0.646, 7.564], [7.75, 3.281, 10.499], [1.413, 2.908, 11.625], [1.17, 8.014, 11.358], [10.432, 10.447, 5.395], [4.257, 4.004, 6.308], [7.816, 10.422, 12.669], [7.558, 5.259, 12.404], [1.283, 9.608, 11.396], [10.264, 10.039, 11.798], [0.467, 5.274, 8.706], [3.931, 0.094, 12.098], [8.533, 7.922, 12.25], [2.394, 10.126, 12.507], [6.55, 6.152, 6.191], [5.484, 9.775, 26.793], [7.949, 8.356, 25.45], [2.934, 9.899, 26.906], [2.466, 2.399, 15.981], [3.017, 8.531, 21.379], [0.155, 1.147, 24.847], [0.213, 1.436, 22.755], [10.457, 9.926, 26.949], [9.785, 1.352, 26.596], [9.31, 2.137, 15.53], [0.229, 8.335, 24.875], [3.204, 4.83, 21.318], [9.552, 4.689, 26.463], [6.004, 5.538, 20.943], [1.183, 1.412, 17.643], [9.256, 6.344, 24.424], [6.597, 0.998, 20.901], [0.03, 4.276, 24.738], [3.045, 6.556, 26.834], [7.973, 4.504, 25.279], [4.52, 8.729, 22.722], [0.549, 3.015, 26.743], [8.418, 6.382, 26.924], [6.705, 9.96, 25.223], [4.404, 3.009, 22.715], [1.45, 1.345, 21.1], [5.344, 4.994, 24.821], [2.369, 6.622, 21.6], [5.513, 1.3, 24.987], [7.373, 6.926, 21.268], [4.188, 8.238, 26.344], [1.878, 3.011, 25.217], [4.758, 0.487, 20.191], [2.701, 8.265, 24.93], [1.59, 9.962, 25.3], [5.972, 8.577, 21.507], [4.24, 1.052, 26.597], [5.97, 1.707, 22.86], [9.443, 2.876, 22.506], [9.61, 8.031, 26.501], [0.358, 6.442, 26.805], [8.327, 8.363, 22.612], [2.779, 4.803, 24.989], [1.289, 9.893, 15.411], [5.766, 1.742, 27.605], [5.201, 4.982, 22.662], [0.822, 7.826, 14.473], [8.636, 2.962, 27.305], [6.914, 6.33, 25.406], [8.748, 4.545, 23.315], [8.024, 0.872, 25.875], [6.868, 6.176, 23.277], [4.308, 4.939, 26.498], [10.023, 7.491, 22.992], [4.367, 0.277, 22.181], [7.081, 0.06, 23.293], [4.039, 6.728, 22.82], [3.465, 3.016, 26.668], [6.9, 3.459, 23.025], [9.111, 5.893, 21.816], [4.86, 5.083, 14.359], [5.537, 6.768, 26.781], [2.718, 1.147, 25.076], [1.672, 6.466, 25.236], [2.823, 2.894, 21.469], [5.312, 8.501, 24.597], [5.997, 4.295, 27.285], [3.99, 2.206, 19.996], [1.345, 9.752, 21.062], [1.361, 10.021, 23.112], [7.9, 9.873, 21.349], [6.826, 2.809, 26.365], [0.199, 9.514, 19.012], [4.316, 10.387, 15.907], [0.614, 7.826, 21.225], [3.993, 8.26, 15.047], [5.445, 5.587, 15.221], [3.414, 9.424, 18.596], [7.863, 9.33, 16.169], [6.856, 4.536, 18.464], [4.71, 9.663, 18.61], [7.542, 3.629, 15.625], [1.307, 6.344, 23.226], [9.306, 3.16, 19.518], [7.597, 5.42, 18.631], [1.697, 2.783, 23.18], [8.42, 2.877, 15.562], [2.795, 10.202, 19.517], [0.525, 4.639, 17.467], [10.413, 7.62, 17.712], [6.029, 6.084, 16.092], [8.008, 8.418, 20.04], [6.146, 3.641, 18.294], [9.787, 0.002, 21.509], [10.308, 3.557, 19.906], [2.914, 5.853, 18.4], [6.919, 8.866, 15.69], [0.06, 8.562, 18.352], [2.316, 6.364, 19.265], [1.825, 1.891, 16.802], [0.829, 3.976, 20.294], [4.162, 9.317, 15.498], [9.995, 5.371, 15.524], [0.012, 5.016, 16.492], [8.814, 9.8, 16.64], [2.831, 8.639, 17.883], [3.483, 5.335, 17.553], [1.062, 8.86, 14.936]]}, "structure_after_r2SCAN": {"cell_angstrom": [10.5, 10.5, 33.0], "elements": "Si Si O O Si O Si O Si Si O O O O O O Si O O Si O O Si O O O O O Si O O O O Si O O Si Si O O Si O Si Si O O Si Si O O O O O O Si O O O O O O O Si O O Si O Si Si O O Si O O O O O O Hf O Hf O O O Hf O O O O O O O Hf O O Hf O O O Hf O Hf Hf Hf Hf O Hf O Hf Hf O Hf O O O O O Hf O O Hf Hf O O Hf Hf O O O O O O O O O Hf Hf O O O Hf O Hf Hf O O O O C C C C O O O O O O C O O O O O O O C C O C O C O C O C O O O C", "tags": "010100001110000111011110010011111110011000011100010101100011100111101110222111122111211111221222111121221221211221212112212121111211122211211112111111111111111111111111111111111111", "positions_angstrom": [[4.026, 0.804, 6.364], [7.985, 3.723, 12.06], [7.85, 9.579, 5.518], [7.715, 6.659, 10.17], [6.425, 9.243, 6.276], [7.815, 1.216, 8.732], [9.622, 6.257, 6.194], [5.628, 2.714, 9.012], [4.762, 7.792, 11.029], [2.698, 2.586, 10.72], [1.194, 5.481, 11.895], [0.784, 2.546, 5.674], [5.471, 4.987, 5.725], [0.204, 5.222, 5.493], [9.85, 6.064, 7.812], [5.329, 7.628, 9.511], [6.924, 2.103, 9.752], [1.788, 10.091, 9.907], [6.724, 6.075, 7.786], [6.386, 6.416, 9.289], [10.364, 4.396, 9.935], [3.568, 3.9, 10.413], [0.37, 4.143, 11.468], [9.876, 7.841, 5.847], [8.093, 5.905, 5.684], [4.448, 9.357, 11.233], [2.8, 4.302, 5.613], [1.184, 4.244, 7.686], [7.474, 6.783, 11.782], [6.37, 1.107, 10.89], [1.534, 6.295, 9.404], [2.205, 2.079, 9.285], [7.196, 2.546, 12.928], [4.722, 4.03, 9.293], [5.674, 5.132, 9.943], [3.598, 0.368, 7.898], [8.024, 10.09, 8.642], [1.877, 6.634, 10.969], [5.959, 7.336, 12.038], [4.524, 2.376, 6.208], [1.084, 0.961, 5.977], [5.212, 10.276, 5.892], [9.383, 9.387, 6.088], [8.737, 9.473, 11.706], [9.585, 3.727, 12.356], [3.676, 1.495, 11.354], [1.238, 4.073, 6.074], [2.177, 0.593, 8.687], [4.113, 4.438, 7.865], [5.21, 0.515, 13.107], [6.049, 7.687, 5.878], [3.46, 6.849, 11.22], [2.629, 0.649, 5.496], [8.248, 9.537, 10.148], [6.646, 1.045, 12.478], [6.734, 9.429, 7.878], [9.28, 9.691, 7.693], [1.032, 0.646, 7.564], [7.756, 3.281, 10.504], [1.411, 2.908, 11.624], [1.184, 8.018, 11.382], [10.432, 10.447, 5.395], [4.257, 4.004, 6.308], [7.829, 10.444, 12.664], [7.564, 5.27, 12.393], [1.291, 9.613, 11.4], [10.266, 10.05, 11.775], [0.467, 5.274, 8.706], [3.936, 0.107, 12.117], [8.54, 7.935, 12.25], [2.392, 10.148, 12.514], [6.55, 6.152, 6.191], [5.726, 9.833, 27.331], [8.192, 8.414, 25.989], [3.176, 9.957, 27.445], [2.775, 3.05, 15.72], [3.25, 8.58, 21.898], [0.396, 1.22, 25.381], [0.478, 1.527, 23.291], [10.699, 9.984, 27.488], [10.028, 1.41, 27.135], [9.638, 2.318, 15.505], [0.48, 8.408, 25.423], [3.022, 4.848, 21.559], [9.795, 4.748, 27.002], [6.265, 5.601, 21.483], [2.006, 2.227, 17.756], [9.555, 6.401, 25.019], [6.808, 1.03, 21.451], [0.256, 4.282, 25.257], [3.287, 6.614, 27.372], [8.216, 4.562, 25.818], [4.76, 8.713, 23.235], [0.791, 3.073, 27.281], [8.661, 6.44, 27.462], [6.947, 10.018, 25.762], [4.672, 3.141, 23.113], [1.685, 1.398, 21.611], [5.596, 5.054, 25.364], [2.537, 6.669, 22.096], [5.756, 1.358, 25.526], [7.693, 6.973, 21.759], [4.431, 8.296, 26.883], [2.121, 3.069, 25.756], [4.993, 0.449, 20.729], [2.944, 8.323, 25.469], [1.832, 10.02, 25.838], [6.22, 8.592, 22.033], [4.483, 1.11, 27.136], [6.175, 1.75, 23.388], [9.701, 2.943, 23.0], [9.853, 8.089, 27.04], [0.601, 6.5, 27.344], [8.566, 8.411, 23.136], [3.021, 4.861, 25.528], [1.391, 10.683, 15.591], [6.008, 1.8, 28.143], [5.566, 5.033, 23.232], [0.457, 8.744, 14.74], [8.878, 3.02, 27.844], [7.157, 6.388, 25.945], [9.041, 4.589, 23.875], [8.266, 0.93, 26.414], [7.18, 6.216, 23.816], [4.55, 4.997, 27.037], [10.269, 7.57, 23.568], [4.602, 0.276, 22.741], [7.326, 0.123, 23.837], [4.27, 6.682, 23.247], [3.707, 3.074, 27.206], [7.166, 3.474, 23.604], [9.404, 5.965, 22.412], [5.561, 5.766, 15.267], [5.779, 6.826, 27.319], [2.961, 1.205, 25.614], [1.914, 6.524, 25.774], [3.051, 2.936, 21.914], [5.558, 8.538, 25.121], [6.239, 4.353, 27.823], [4.263, 2.165, 20.517], [1.581, 9.806, 21.602], [1.604, 10.081, 23.649], [8.151, 9.943, 21.92], [7.068, 2.867, 26.904], [0.303, 9.654, 19.535], [4.617, 10.843, 16.229], [0.82, 7.909, 21.775], [3.907, 8.963, 15.093], [6.167, 6.081, 16.199], [3.587, 9.581, 18.962], [7.796, 9.401, 16.016], [7.505, 4.833, 19.362], [4.888, 9.777, 19.018], [7.685, 3.464, 15.968], [1.548, 6.419, 23.767], [9.591, 2.586, 19.357], [8.291, 5.63, 19.724], [1.993, 2.835, 23.692], [8.656, 2.883, 15.732], [2.974, 10.207, 19.997], [0.554, 5.106, 17.165], [10.194, 7.848, 18.218], [6.778, 6.402, 17.135], [8.281, 8.515, 20.574], [6.782, 4.029, 18.963], [10.028, 0.08, 22.082], [10.524, 3.149, 19.747], [2.946, 6.294, 18.764], [6.99, 8.831, 15.404], [-0.021, 8.735, 18.891], [2.361, 6.729, 19.681], [2.393, 2.633, 16.736], [0.949, 3.735, 20.131], [4.261, 9.896, 15.678], [9.851, 5.819, 15.312], [-0.041, 5.473, 16.235], [8.601, 9.984, 16.62], [2.99, 8.942, 18.123], [3.507, 5.848, 17.868], [0.932, 9.714, 15.162]]}, "run_times": ["melt and quench of 2 cells with the learned potential PET-MAD, 64 runs (180 atoms): 2,877 to 6,051 s each on 4 vCPUs (AMD EPYC, Intel Xeon).", "r²SCAN relaxation, 117 runs (180 atoms): 285 to 1,718 s each on 16 vCPUs (AMD EPYC, Intel Xeon).", "HSE06 single point, 3 runs (180 atoms): 545 to 676 s each on 16 vCPUs (AMD EPYC).", "r²SCAN relaxation, 4 runs (180 atoms): 902 to 1,943 s each on 16 vCPUs (AMD EPYC, Intel Xeon)."]}